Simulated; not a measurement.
{"formula": "SrAlH5", "space_group": "Pbcm", "property": "Seebeck coefficient against doping and temperature", "of": {"carriers": "holes"}, "method": {"name": "Boltzmann equation at a constant relaxation time, on HSE06's bands with spin–orbit coupling, as our own script fitted them to its levels and r²SCAN's", "program": "The DFT code and BoltzTraP2 26.3.1", "known_error": "In our only tests with gaps over 1 eV in r²SCAN, on three oxides and TiCoSb, whose gaps reach 2.2 eV, it fell short of all 14 measured coefficients, typically by a third. Our checks add no k-points between the lines that a note describes, so a value can occasionally be off by several times what they show, above all where many bands cross near an edge, as in a supercell."}, "notes": ["Each mass is that of one parabolic band with as many holes and the same conductivity or Seebeck coefficient.", "The values without an axis are for grains of all orientations side by side.", "While one sign of carrier conducts, the coefficient depends on how the relaxation time changes with energy, and not on its length. The second set of values has scattering in proportion to the density of states, which in doped crystals missed measurements by more, nearly always falling short, and sometimes had the wrong sign.", "Doping only moves the Fermi level in the static crystal's bands, which is crude at 10²¹ per cm³. Phonon drag and polarons are left out, and whether the crystal can be so doped or so heated isn't calculated.", "The remaining notes are on the crystal's structure and ground state.", "A real form can lie above another if it is made at high pressure or temperature. DFT can also misrank two forms, as r²SCAN puts rutile above anatase, and hcp Co above bcc.", "The gap in r²SCAN is typically 20 to 30% too narrow, by our tests."], "values": {"net_doping_per_cm3": [1e+18, 1e+19, 1e+20, 1e+21], "seebeck_coefficient_microvolt_per_K": {"300 K": [435, 243, 94, 99], "600 K": [586, 392, 229, 154], "900 K": [719, 522, 337, 194]}, "seebeck_coefficient_with_scattering_by_density_of_states_microvolt_per_K": {"300 K": [385, 196, 53, -71], "600 K": [492, 296, 120, -12], "900 K": [582, 385, 195, 36]}, "seebeck_coefficient_by_axis_microvolt_per_K": {"a": {"300 K": [430, 237, 89, 102], "600 K": [576, 382, 219, 144], "900 K": [704, 508, 322, 180]}, "b": {"300 K": [435, 243, 93, 84], "600 K": [576, 381, 215, 137], "900 K": [702, 505, 319, 180]}, "c": {"300 K": [436, 244, 97, 108], "600 K": [597, 403, 242, 166], "900 K": [736, 539, 353, 207]}}, "conductivity_over_relaxation_time_1e18_per_ohm_m_s": {"300 K": [0.047, 0.47, 4.4, 22], "600 K": [0.036, 0.36, 3.2, 20], "900 K": [0.023, 0.23, 2.2, 17]}, "conductivity_over_relaxation_time_by_axis_1e18_per_ohm_m_s": {"a": {"300 K": [0.023, 0.23, 2.0, 10], "600 K": [0.017, 0.16, 1.4, 8.4], "900 K": [0.01, 0.1, 0.94, 6.9]}, "b": {"300 K": [0.054, 0.54, 5.0, 22], "600 K": [0.04, 0.4, 3.5, 19], "900 K": [0.024, 0.24, 2.2, 16]}, "c": {"300 K": [0.065, 0.64, 6.1, 35], "600 K": [0.051, 0.51, 4.6, 31], "900 K": [0.035, 0.35, 3.4, 27]}}, "fermi_level_below_the_valence_band_top_eV": {"300 K": [-0.06, 0.0, 0.11, 0.26], "600 K": [-0.2, -0.08, 0.05, 0.21], "900 K": [-0.4, -0.22, -0.04, 0.16]}, "conductivity_mass_in_electron_masses": {"300 K": [0.6, 0.6, 0.64, 1.3], "600 K": [0.78, 0.79, 0.89, 1.4], "900 K": [1.2, 1.2, 1.3, 1.7]}, "seebeck_mass_in_electron_masses": {"300 K": [0.63, 0.64, 0.72, 3.6], "600 K": [1.0, 1.1, 1.3, 3.2], "900 K": [1.9, 1.9, 2.1, 3.1]}, "highest_power_factor_over_relaxation_time_1e10_W_per_m_K2_s": {"300 K": 22, "600 K": 46, "900 K": 63}, "doping_at_that_power_factor_per_cm3": {"300 K": 1e+21, "600 K": 1e+21, "900 K": 1e+21}, "seebeck_coefficient_at_that_power_factor_microvolt_per_K": {"300 K": 99, "600 K": 154, "900 K": 194}, "with_a_coefficient_of_at_least_100_microvolt_per_K": {"highest_power_factor_over_relaxation_time_1e10_W_per_m_K2_s": {"300 K": null}, "doping_at_that_power_factor_per_cm3": {"300 K": null}, "seebeck_coefficient_at_that_power_factor_microvolt_per_K": {"300 K": null}}, "gap_of_these_bands_eV": 3.85}, "structure": {"cell": {"a": 4.633, "b": 12.482, "c": 5.023}, "sites": [["Sr", "4d", 0.2227, 0.0966, 0.25], ["Al", "4d", 0.2212, 0.8358, 0.25], ["H", "4c", 0.9527, 0.25, 0], ["H", "4d", 0.0993, 0.4077, 0.25], ["H", "4d", 0.4871, 0.2617, 0.25], ["H", "8e", 0.3185, 0.5785, 0.5022]], "relaxed_in": "r²SCAN", "starting_structure": "a measured one, of the deuterated compound, from the Crystallography Open Database"}, "ground_state": {"method": "r²SCAN", "program": "dft", "energy_above_hull_meV_per_atom": 8, "magnetic_order": "none"}, "notes_on_the_results": {"notes": ["The bands are r²SCAN's, corrected by a fit to HSE06's own levels at 53 k-points. Near the edges the fit misses a point that is left out of it by about 3 meV, on average.", "The bands have a gap of 3.85 eV, against a gap of 3.40 eV in r²SCAN with spin–orbit coupling.", "The sums count the calculated bands' states within 1.2 eV of the band edges, with BoltzTraP2's limit on the Fermi function's argument (fd._FD_XMAX) set to 60. For the second set, our script finds the mean squared velocity at each energy in bins of 0.005 meV, on up to eight randomly shifted k-meshes.", "BoltzTraP2 interpolated the bands from 1,080 k-points that symmetry leaves distinct, and misses further points near the edges by about 1 meV. The crystal's lattice planes lie up to 12.5 Å apart, so each k-point near a band edge was put on a line of 16 across the zone, at right angles to those planes. As a check, the sums were repeated with lines of half as many, and with a Fourier series that is smoother from one line to the next, each time with other random shifts. That changes the given tables of Seebeck coefficients and conductivities by 3% or less, with a coefficient's size taken as at least 86 μV/K and at most 500. Any that it changes by over 5%, or doesn't give, is null, as is an axis's coefficient wherever its conductivity is. So is any mass or power factor that rests on one, or itself changes by over 10%, or whose best doping isn't settled.", "The highest power factor is sought among the dopings of 10¹⁷ to 10²¹ per cm³ that give the coefficient the carriers' own sign, and leave the Fermi level within 0.5 eV of the gap. At 300, 600 and 900 K it is still rising at one of those limits. At 300 K its coefficient is under 100 μV/K in size, so the carriers' own conduction of heat would leave a poor thermoelectric.", "The remaining notes are on the crystal's structure and ground state.", "The crystal lies 8 meV per atom above another structure of this formula, one from the Materials Project in space group P2_12_12_1."]}, "run_times": {"this_property": ["r²SCAN+SOC single point with band energies, 5 runs (28 atoms, 32 k-points): from 7 s (bands at 8 k-points) to 26 s (bands at 106 k-points) on 16 vCPUs (AMD EPYC), summing to 73 s.", "Gaussian-process model of a hybrid's correction to the bands, 3 runs: 1 s each on 4 vCPUs (AMD EPYC), summing to 3 s.", "HSE06+SOC single point with band energies, 2 runs (28 atoms, 18 k-points, light settings): 83 s (bands at 25 k-points) and 2.2 min (bands at 20 k-points) on 16 vCPUs.", "r²SCAN+SOC single point with band energies, 5 runs (28 atoms, 32 k-points): from 51 s (bands at 171 k-points) to 82 s (bands at 172 k-points) on 16 vCPUs (Intel Xeon), summing to 5.2 min.", "BoltzTraP2, band interpolation and Boltzmann transport, 3 runs (28 atoms, 10 bands): from 15 s (569 irreducible k-points) to 27 s (1,080 irreducible k-points) on 4 vCPUs (AMD EPYC), summing to 63 s.", "Together these used 2.7 vCPU-hours."]}}